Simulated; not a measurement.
{"formula": "Pd2AgSn8", "space_group": "C2/m", "property": "electric field gradients and quadrupole couplings", "method": {"name": "r²SCAN", "program": "our DFT code", "known_error": "In our tests on 74 crystals, 83 quadrupole couplings of various elements lay typically 10% from the measured ones, and within 25% four times in five, though small ones can be far off."}, "notes": ["The gradients are for atoms at rest. Vzz is the tensor's principal value of largest size. A coupling is the size of eQVzz/h, for the isotope's tabulated quadrupole moment Q (Stone, IAEA, INDC(NDS)-0833, 2021). A site's number counts its element's sites in the structure's order.", "Spin–orbit coupling is left out, which can move the gradients at and beside Sn. In our tests it moved some heavy elements' by next to nothing, and Bi's in Bi₂Se₃ by over half.", "The gradient at Pd is what is left of large parts that cancel. In our repeats of gradients over 0.3 × 10²¹ V/m² that passed our other checks, our DFT code's and VASP's sizes differed by over a quarter at 3 of 36 sites of Pd and 12 of 55 of Pt.", "The remaining notes are on the crystal's structure and ground state.", "r²SCAN puts grey tin, the reference for Sn, about 0.1 eV per atom too far below white tin, the metal (against the real difference in Mehl et al., arXiv:2010.07168). So a metal's formation energy can be about 0.1 eV too high for each Sn atom, as our fit to measured intermetallics also finds, with a wide scatter. That changes its energy above the hull only where elemental Sn is a competing phase."], "caution": "Some of these results are doubtful; see the notes after them.", "structure": {"cell": {"a": 8.636, "b": 10.988, "c": 5.828, "beta": 104.03}, "sites": [["Pd", "4g", 0, 0.3127, 0], ["Ag", "2c", 0, 0, 0.5], ["Sn", "4h", 0, 0.2623, 0.5], ["Sn", "4i", 0.3271, 0, 0.7406], ["Sn", "8j", 0.2178, 0.1363, 0.1616]], "relaxed_in": "r²SCAN", "starting_structure": "a calculated one from the Alexandria database"}, "values": {"sites": {"Pd": {"Vzz_1e21_V_per_m2": 2.79, "asymmetry": 0.44, "Vzz_axis": "at 89° to its shortest bond (to Sn)", "isotope": "105Pd", "quadrupole_coupling_size_MHz": 44.6, "highest_NQR_line_MHz": 12.9}, "Ag": {"Vzz_1e21_V_per_m2": 7.32, "asymmetry": 0.59}, "Sn1": {"Vzz_1e21_V_per_m2": -9.22, "asymmetry": 0.75}, "Sn2": {"Vzz_1e21_V_per_m2": 12.9, "asymmetry": 0.52}, "Sn3": {"Vzz_1e21_V_per_m2": -8.16, "asymmetry": 0.43}}}, "ground_state": {"method": "r²SCAN", "program": "our DFT code", "energy_above_hull_meV_per_atom": 136, "magnetic_order": "none"}, "notes_on_the_results": {"notes": ["At Pd, a coarser mesh of k-points changes the gradient by 7%.", "By Löwdin's projections, Pd's d orbitals hold 9.33 electrons, and dxy + dx²−y² − (dxz + dyz)/2 − dz² is −0.04, with z along the axis of Vzz. These counts move charge from anions to cations, so they compare only between sites with like neighbours, and to about 0.03 electron. A positive imbalance makes Vzz more positive, but uneven p orbitals, which aren't counted, often outweigh it.", "At Ag, Sn1, Sn2 and Sn3, a coarser mesh of k-points may change the gradient by up to a quarter, or by 0.04 × 10²¹ V/m² where it is small."]}, "run_times": {"this_property": ["Our DFT code, r²SCAN single point with electric field gradients, 2 runs (11 atoms): 16 s (360 k-points) and 32 s (768 k-points) on 16 vCPUs (AMD EPYC).", "Our DFT code, r²SCAN single point (11 atoms, 360 k-points): 17 s on 16 vCPUs (AMD EPYC).", "Together these used 17 vCPU-minutes."]}}